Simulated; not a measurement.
{"formula": "La3RhO6", "space_group": "R-3", "property": "surface energy and band edges", "of": {"face": "(1 0 -1 1)", "termination": "half a plane of Rh, with 2 O at 0.40 Å beneath it as cut"}, "method": {"name": "r²SCAN on a slab, with HSE06 for the band edges that are marked so", "program": "dft", "known_error": "In our tests on ten faces, ionisation energies were on average 0.4 eV off in HSE06 and 0.8 in r²SCAN, and up to 1.1 and 1.7 too low (MgO), and seven faces' affinities 0.3 and 0.4 eV off on average, and up to 0.9 and 1.2; the surface energy is untested."}, "notes": ["The band edges given are the crystal's own.", "The surface stress is rough: in our test on one face of a metal, it went from 0.8 to 1.9 N/m with the mesh and the thickness.", "The cut leaves half of one plane on each side, and a face that ends in a whole plane can have very different values.", "The cut breaks 13.0 La–O (2.37 to 2.48 Å) and 6.5 Rh–O (2.13 Å) bonds per nm², for the two new faces together.", "The slab is bare and stoichiometric. A learned potential (PET-OMat) chose its cut and starting positions, from which r²SCAN relaxed it, with its middle held. A reconstruction may have been missed.", "The remaining notes are on the crystal's structure and ground state.", "In our tests on compounds of Rh, Ir, Pd, Pt or Au with oxygen or a halogen, the gap in r²SCAN was typically 30 to 50% narrower than HSE06's, which may itself be too wide."], "caution": "Some of these results are doubtful; see the notes after them.", "values": {"surface_energy_J_per_m2": 1.3, "ionisation_energy_eV": 4.48, "electron_affinity_eV": 2.77, "ionisation_energy_hse06_eV": 4.98, "electron_affinity_hse06_eV": 1.72, "work_function_eV": 4.52, "gap_at_face_eV": 0.0, "tensile_surface_stress_averaged_over_directions_N_per_m": -0.5, "outer_atoms_move_out_from_slab_middle_A": {"Rh": -0.7}}, "structure": {"cell": {"a": 10.173, "c": 10.376}, "sites": [["La", "18f", 0.0477, 0.2686, 0.1805], ["Rh", "3a", 0, 0, 0], ["Rh", "3b", 0, 0, 0.5], ["O", "18f", 0.0308, 0.194, 0.904], ["O", "18f", 0.0394, 0.1989, 0.3992]], "relaxed_in": "r²SCAN", "starting_structure": "a calculated one from the Alexandria database", "slab": {"atoms": 120, "thickness_A": 20.1, "surface_cell": {"a": 6.82, "b": 13.63, "gamma": 83.5}}}, "ground_state": {"method": "r²SCAN", "program": "dft", "energy_above_hull_meV_per_atom": 61, "magnetic_order": "none"}, "notes_on_the_results": {"notes": ["The face has states of its own at the Fermi level. Moments or a larger reconstruction could open a gap and lower the energy.", "HSE06 was run on a mesh that is coarse for a slab with no gap, so its band edges are less sure.", "HSE06 changes the step in potential across the face by 0.5 eV, far more than usual, so its band edges are less sure.", "Another cut of this face, which the learned potential puts about as low or lower, wasn't calculated to the end or failed a check."]}, "run_times": {"this_property": ["The learned potential PET-OMat, first guess at the structure, which DFT may not use (20 atoms): 9 s on 4 vCPUs (AMD EPYC).", "The learned potential PET-OMat, screening and relaxations of candidate slabs, 4 runs (at most 128 atoms): from 2.2 min (1 face) to 6.0 min (15 faces) on 16 vCPUs, summing to 13 min.", "r²SCAN relaxation in a fixed cell, 8 runs (cell with vacuum): from 78 s (100 atoms, 3 k-points, 9 steps) to 15 min (160 atoms, 12 k-points, 6 steps) on 16 vCPUs, summing to 39 min.", "r²SCAN single point, 12 runs: from 10 s (40 atoms, 24 k-points) to 5.7 min (160 atoms, 24 k-points, cell with vacuum) on 16 vCPUs, summing to 30 min.", "r²SCAN single point (20 atoms, 108 k-points): 69 s on 4 vCPUs (Intel Xeon).", "r²SCAN single point (20 atoms, 768 k-points): 5 s on one H100 GPU.", "r²SCAN single point (40 atoms, 320 k-points): 85 s on 16 vCPUs (AMD EPYC).", "r²SCAN single point with band energies, 3 runs (cell with vacuum): from 5.3 min (180 atoms, 6 k-points, bands at 14 k-points) to 9.0 min (120 atoms, 32 k-points, bands at 17 k-points) on 16 vCPUs, summing to 21 min.", "r²SCAN single point with band energies, 2 runs (20 atoms, bands at 1 k-point): 8 s (3×3×3 k-mesh) and 12 s (54 k-points) on 4 vCPUs (AMD EPYC).", "HSE06 single point with band energies (20 atoms, 54 k-points, bands at 2 k-points): 25 s on 16 vCPUs (AMD EPYC).", "HSE06 single point, 3 runs (cell with vacuum): from 6.1 min (80 atoms, 6 k-points) to 13 min (120 atoms, 4 k-points) on 16 vCPUs (AMD EPYC), summing to 25 min.", "Together these used 35 vCPU-hours and 5 s of an H100.", "These runs were for 4 cuts of its faces together."]}}